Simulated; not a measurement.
{"material": "amorphous Si₅₅H₄₅ at 1.650 g/cm³", "family": "covalent amorphous films", "design": {"base": "Si", "second": "H", "second_percent": 45, "third": null, "third_percent": 0, "fourth": null, "fourth_percent": 0, "packing": 80}, "nominal_atomic_percent": {"H": 45.0, "Si": 55.0}, "method": "One cell of this glass, which learned potentials quenched from the melt and DFT then relaxed. One cell's values scatter about the glass's. Springs hindered gas molecules from forming while it was hot, and where there is Si they also hinder any O from bonding to C or H. The density is an input. So fast a quench leaves far more dangling bonds than a real film has, and the composition may really crystallise or unmix. VASP then calculated the cells in r²SCAN+rVV10 at one k-point, without spin. A cell counts as relaxed if no force is over 0.15 eV/Å. A learned potential proposes how the ions follow a strain or a field, and directions in which it slides are pinned. That can leave one cell's modulus a fifth too high. The moduli are Voigt's averages, an upper bound. Neighbours are counted within 0.4 Å of the sum of their covalent radii but not across four-membered rings, and their means are over the atoms other than hydrogen. The mean bond length averages each kind of bond's median, and leaves out bonds to hydrogen. The formation energy is from the elements' crystals and molecules, whose runs had their own cutoff and k-meshes, with no correction. The electrons' responses are plain r²SCAN's. The spectrum is of independent electrons on a finer mesh, with the empty bands raised by HSE06's shift. The index is at 633 nm, from ε∞ in a finite field, with that spectrum's dispersion. A defect's absorption can pull a cell's index below √ε∞.", "check_against_measurements": {"summary": "Against measurements on deposited films, at their measured densities, this method's mean error, and its root-mean-square error in a change, were: Young's modulus 15% high and 31% (9 cases, and 4 with no value); index 31% high and 76% (10 cases, and 7 with no value); dielectric constant κ 4% low and 23% (13 cases, and 1 with no value). Over amorphous materials of all sorts, they were 1% high and 2% for 50 bond lengths, and 1% high and 13% for 53 coordination numbers. The index did no better than predicting no change. No formation energy or thermal conductivity was compared.", "properties": {"Young's modulus": {"bar": "missed, with an error in a change of 31%, against a bar of 22% and 143% for predicting no change", "least_change_taken_as_resolved": "37%"}, "dielectric constant κ": {"bar": "missed, with an error in a change of 23%, against a bar of 15% and 40% for predicting no change", "least_change_taken_as_resolved": "27%"}, "mean bond length": {"bar": "missed, with an error in a change of 2.7% among films, against a bar of 2% and 22% for predicting no change", "least_change_taken_as_resolved": "4%"}, "mean coordination number": {"bar": "missed, with an error in a change of 13% (15% among films), against a bar of 10% and 69% for predicting no change", "least_change_taken_as_resolved": "17%"}}, "failed": {"refractive index": "an error in a change of 76%, against a bar of 3.5% and 18% for predicting no change"}}, "atoms_in_the_cell": {"H": 66, "Si": 81}, "density_g_per_cm3": 1.65, "youngs_modulus_gpa": 34.551, "mean_coordination": 3.975, "mean_bond_length_angstrom": 2.355, "formation_energy_ev_per_atom": 0.163, "pressure_gpa": -0.328, "bulk_modulus_gpa": 22.983, "shear_modulus_gpa": 13.827, "electronic_dielectric_constant": 6.517, "hse06_gap_between_levels_at_gamma_ev": 1.423, "failures": [], "structure_from_the_learned_potential": {"cubic_cell_side_angstrom": 13.307, "positions_angstrom": {"H": [[10.883, 10.624, 7.401], [4.767, 10.051, 3.733], [4.683, 3.503, 6.901], [11.424, 5.88, 6.119], [3.853, 8.924, 8.865], [6.272, 0.1, 3.65], [12.135, 6.578, 12.516], [12.963, 5.105, 0.905], [7.331, 6.879, 4.298], [12.105, 2.389, 4.227], [8.831, 8.64, 9.238], [12.135, 11.721, 9.369], [2.743, 5.327, 5.135], [4.149, 3.664, 10.091], [2.272, 8.323, 3.346], [2.327, 10.59, 4.663], [13.027, 10.712, 12.722], [2.232, 1.419, 5.83], [1.206, 12.703, 7.614], [7.498, 4.524, 8.76], [7.681, 7.025, 7.689], [6.249, 5.087, 5.997], [5.043, 1.809, 3.787], [10.03, 10.863, 10.059], [10.794, 9.084, 3.365], [1.457, 8.478, 10.036], [0.254, 6.719, 2.535], [0.977, 5.325, 7.238], [1.844, 8.345, 7.698], [0.727, 7.561, 4.722], [4.481, 12.807, 0.432], [10.711, 3.796, 6.468], [2.935, 1.771, 7.937], [1.977, 0.803, 12.124], [10.459, 1.268, 5.843], [0.552, 4.55, 11.702], [13.038, 6.426, 8.69], [3.259, 11.557, 7.902], [12.917, 9.209, 7.873], [12.461, 10.496, 3.276], [1.017, 8.868, 12.337], [5.848, 12.959, 5.835], [1.866, 7.605, 1.072], [8.735, 9.372, 7.059], [0.524, 2.827, 0.505], [4.834, 6.622, 3.47], [4.374, 6.508, 6.041], [0.866, 9.455, 5.83], [9.112, 5.209, 7.106], [2.647, 3.869, 9.05], [11.716, 9.165, 5.542], [12.936, 12.557, 2.251], [8.534, 2.789, 6.803], [3.535, 6.527, 11.897], [4.276, 11.746, 5.474], [9.923, 7.444, 6.981], [3.897, 8.808, 5.639], [1.776, 10.781, 0.353], [2.545, 4.131, 1.672], [12.561, 9.125, 10.711], [10.601, 7.787, 10.28], [10.688, 9.428, 1.308], [10.274, 7.525, 2.158], [13.215, 11.484, 6.136], [5.87, 1.446, 7.826], [3.754, 2.81, 13.244]], "Si": [[12.345, 0.41, 13.053], [5.678, 3.729, 5.818], [8.786, 11.704, 5.089], [11.655, 1.684, 8.597], [7.961, 0.195, 9.927], [0.713, 3.955, 6.701], [4.961, 7.432, 2.214], [7.759, 8.886, 10.238], [10.82, 3.855, 12.128], [4.924, 2.143, 12.598], [12.078, 5.376, 9.136], [9.952, 12.512, 3.271], [3.08, 10.467, 1.017], [6.615, 10.382, 12.881], [5.202, 8.479, 8.392], [5.436, 3.078, 10.541], [6.101, 6.053, 0.68], [3.655, 11.413, 11.137], [6.752, 11.17, 1.732], [8.412, 8.921, 12.481], [11.316, 0.402, 6.705], [5.715, 13.203, 2.277], [8.892, 11.908, 1.33], [4.85, 7.203, 12.127], [2.657, 3.331, 2.931], [6.756, 12.341, 11.587], [0.757, 0.329, 11.406], [7.994, 12.133, 8.031], [1.919, 1.108, 2.632], [10.059, 10.245, 0.235], [11.054, 11.894, 10.385], [1.558, 4.589, 4.595], [5.932, 1.127, 9.281], [6.552, 3.806, 2.095], [8.744, 0.884, 0.588], [8.372, 3.223, 3.636], [5.941, 9.402, 3.068], [12.192, 11.951, 3.378], [1.444, 11.523, 10.504], [1.711, 0.406, 4.874], [6.142, 7.111, 10.137], [10.42, 1.587, 12.402], [11.624, 2.715, 2.844], [10.145, 6.444, 9.832], [6.847, 8.19, 4.829], [10.643, 8.532, 4.727], [7.02, 4.829, 10.143], [4.93, 7.876, 6.165], [0.302, 1.961, 9.806], [3.469, 12.492, 2.362], [2.803, 8.346, 1.962], [9.655, 1.472, 2.692], [1.929, 2.787, 8.339], [7.58, 2.354, 5.742], [4.871, 3.293, 3.662], [6.54, 1.744, 0.928], [0.697, 9.346, 10.976], [4.436, 9.639, 12.512], [0.178, 6.398, 3.98], [4.676, 13.169, 12.301], [8.642, 9.408, 5.579], [11.736, 5.525, 0.192], [9.99, 6.209, 1.539], [8.966, 5.215, 11.441], [10.184, 0.792, 10.227], [6.58, 10.399, 8.81], [7.284, 13.256, 6.057], [11.274, 6.261, 4.69], [0.956, 9.462, 7.299], [9.077, 6.531, 7.774], [11.784, 3.74, 7.487], [10.236, 4.666, 3.306], [0.007, 1.762, 1.415], [5.298, 12.108, 9.706], [12.982, 12.753, 5.406], [12.816, 3.94, 10.82], [8.284, 6.627, 13.275], [1.797, 11.472, 8.195], [3.095, 11.857, 4.588], [11.765, 11.488, 12.587], [10.063, 11.809, 7.041]]}}, "structure_relaxed_by_dft": {"cubic_cell_side_angstrom": 13.307, "positions_angstrom": {"H": [[10.933, 10.63, 7.365], [4.84, 10.084, 3.747], [4.676, 3.491, 6.917], [11.442, 5.87, 6.118], [3.887, 8.937, 8.866], [6.378, 0.124, 3.626], [12.117, 6.585, 12.486], [12.952, 5.081, 0.885], [7.398, 6.86, 4.295], [12.144, 2.407, 4.238], [8.784, 8.613, 9.227], [12.16, 11.716, 9.388], [2.718, 5.316, 5.125], [4.123, 3.62, 10.078], [2.274, 8.297, 3.383], [2.246, 10.664, 4.696], [13.04, 10.743, 12.714], [2.218, 1.511, 5.817], [1.241, 12.706, 7.629], [7.461, 4.499, 8.741], [7.598, 6.995, 7.678], [6.269, 5.068, 5.992], [5.052, 1.777, 3.8], [10.007, 10.874, 10.072], [10.844, 9.097, 3.361], [1.52, 8.469, 10.08], [0.238, 6.71, 2.524], [0.928, 5.373, 7.169], [1.85, 8.316, 7.685], [0.733, 7.508, 4.748], [4.363, 12.897, 0.497], [10.687, 3.789, 6.443], [2.956, 1.865, 7.967], [1.981, 0.797, 12.141], [10.421, 1.274, 5.823], [0.521, 4.56, 11.678], [13.005, 6.442, 8.68], [3.284, 11.524, 7.941], [12.921, 9.199, 7.906], [12.495, 10.509, 3.301], [1.021, 8.898, 12.385], [5.836, 12.98, 5.813], [1.898, 7.593, 1.082], [8.789, 9.402, 7.071], [0.538, 2.839, 0.482], [4.863, 6.628, 3.508], [4.401, 6.481, 6.006], [0.836, 9.47, 5.84], [9.018, 5.166, 7.054], [2.565, 3.977, 9.077], [11.767, 9.12, 5.559], [12.985, 12.568, 2.239], [8.542, 2.777, 6.818], [3.493, 6.517, 11.887], [4.238, 11.726, 5.55], [9.835, 7.413, 6.927], [3.925, 8.797, 5.593], [1.758, 10.811, 0.395], [2.586, 4.144, 1.683], [12.575, 9.085, 10.717], [10.561, 7.783, 10.225], [10.694, 9.413, 1.31], [10.243, 7.535, 2.187], [13.223, 11.521, 6.141], [5.924, 1.433, 7.81], [3.78, 2.825, 13.246]], "Si": [[12.34, 0.419, 13.053], [5.682, 3.707, 5.835], [8.8, 11.701, 5.078], [11.655, 1.677, 8.58], [7.961, 0.185, 9.95], [0.685, 3.972, 6.689], [4.975, 7.459, 2.26], [7.732, 8.874, 10.25], [10.79, 3.871, 12.11], [4.914, 2.117, 12.572], [12.051, 5.376, 9.102], [9.97, 12.506, 3.265], [3.061, 10.467, 1.054], [6.617, 10.382, 12.893], [5.221, 8.477, 8.357], [5.427, 3.056, 10.515], [6.104, 6.107, 0.691], [3.638, 11.413, 11.146], [6.791, 11.16, 1.738], [8.423, 8.924, 12.476], [11.293, 0.413, 6.681], [5.763, 13.193, 2.281], [8.923, 11.905, 1.318], [4.8, 7.211, 12.106], [2.658, 3.313, 2.926], [6.743, 12.357, 11.621], [0.758, 0.329, 11.408], [8.017, 12.127, 8.048], [1.923, 1.084, 2.626], [10.08, 10.233, 0.227], [11.054, 11.899, 10.379], [1.539, 4.56, 4.582], [5.944, 1.11, 9.267], [6.519, 3.78, 2.085], [8.748, 0.872, 0.566], [8.373, 3.206, 3.632], [6.006, 9.4, 3.095], [12.224, 11.969, 3.368], [1.424, 11.509, 10.515], [1.712, 0.46, 4.892], [6.118, 7.111, 10.128], [10.422, 1.597, 12.393], [11.639, 2.698, 2.851], [10.104, 6.436, 9.781], [6.906, 8.166, 4.844], [10.684, 8.529, 4.721], [6.987, 4.831, 10.123], [4.951, 7.855, 6.129], [0.297, 1.966, 9.802], [3.508, 12.48, 2.393], [2.813, 8.338, 1.996], [9.657, 1.462, 2.678], [1.912, 2.856, 8.353], [7.589, 2.328, 5.757], [4.863, 3.262, 3.681], [6.543, 1.719, 0.898], [0.711, 9.325, 10.997], [4.429, 9.648, 12.547], [0.165, 6.373, 3.968], [4.646, 13.142, 12.354], [8.688, 9.413, 5.588], [11.728, 5.538, 0.179], [9.992, 6.223, 1.539], [8.935, 5.227, 11.423], [10.182, 0.8, 10.213], [6.588, 10.402, 8.806], [7.28, 13.23, 6.062], [11.265, 6.248, 4.689], [0.959, 9.448, 7.314], [8.998, 6.489, 7.728], [11.761, 3.732, 7.464], [10.245, 4.651, 3.289], [0.019, 1.774, 1.402], [5.305, 12.106, 9.729], [12.986, 12.788, 5.403], [12.781, 3.946, 10.803], [8.29, 6.643, 13.269], [1.814, 11.457, 8.206], [3.084, 11.893, 4.63], [11.768, 11.501, 12.585], [10.079, 11.8, 7.035]]}}, "run_times": ["melt and quenches on learned NEPs in LAMMPS, and an anneal on PET-MAD-S 1.6, 6 runs (146 to 147 atoms): 6,146 to 6,709 s each on 4 vCPUs (AMD EPYC).", "r²SCAN+rVV10 relaxation in VASP, 6 runs (146 to 147 atoms): 309 to 954 s each on 16 vCPUs (AMD EPYC, Intel Xeon).", "r²SCAN response to a field in VASP, with no result, 3 runs: 70 to 124 s each on 16 vCPUs (AMD EPYC).", "r²SCAN+rVV10 elastic constants in VASP, 6 runs (146 to 147 atoms): 751 to 1,711 s each on 16 vCPUs (AMD EPYC, Intel Xeon).", "HSE06 levels in VASP, 4 runs (146 to 147 atoms): 102 to 495 s each on 16 vCPUs (AMD EPYC, Intel Xeon).", "r²SCAN optical spectrum in VASP, 4 runs (146 to 147 atoms): 640 to 768 s each on 16 vCPUs (AMD EPYC, Intel Xeon).", "r²SCAN response to a field in VASP (147 atoms): 1,012 s on 16 vCPUs (AMD EPYC).", "r²SCAN+rVV10 force constants in VASP (147 atoms): 729 s on 16 vCPUs (AMD EPYC)."]}